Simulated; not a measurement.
{"formula": "Cs2CuNbSe4", "space_group": "Fddd", "property": "the gap in a hybrid made for molecules, with unscreened exchange at long range", "method": {"name": "a long-range corrected hybrid, starting from the crystal as relaxed in r²SCAN+rVV10", "program": "dft", "settings": {"hybrid": "LC-wPBE"}, "run_in": "LC-ωPBE", "as_run": ["The DFT code calculated the crystal as relaxed in r²SCAN+rVV10, with no atom moved, in LC-ωPBE, which has no exact exchange at short range and 100% at long range, on PBE."], "in_general": "CAM-B3LYP (Yanai et al., 2004) and LC-ωPBE (Vydrov and Scuseria, 2006) lack a crystal's screening. Spin–orbit coupling and zero-point motion are left out. Allowing for those, in our tests CAM-B3LYP's gaps were 1 to 3 eV too wide in semiconductors and main-group oxides, and LC-ωPBE's 4 to 5, reaching 5 and 7 with partly filled d shells. CAM-B3LYP was within about 1 eV in alkali halides and alkaline-earth fluorides. The DFT code gives the levels and the moments. Our own scripts find the band edges, taking levels between the k-mesh's points from a like hybrid of shorter range."}, "notes": ["The DFT code calculated the crystal as relaxed in r²SCAN+rVV10, with no atom moved, in LC-ωPBE, which has no exact exchange at short range and 100% at long range, on PBE."], "values": {"band_gap_by_LC-ωPBE_in_eV": 7.2}, "structure": {"origin_choice": 2, "cell": {"a": 5.773, "b": 14.454, "c": 25.259}, "sites": [["Cs", "16g", 0.125, 0.125, 0.4461], ["Cu", "8a", 0.125, 0.125, 0.125], ["Nb", "8b", 0.125, 0.125, 0.625], ["Se", "32h", 0.1219, 0.2796, 0.9295]], "relaxed_in": "r²SCAN+rVV10", "starting_structure": "a measured one from the Crystallography Open Database"}, "notes_on_the_results": {"notes": ["Band gap (LC-ωPBE): 7.20 eV, indirect, from a point near k = (0.57, 0.08, 0.08) to Γ. The least direct gap is 7.56 eV, at a point near k = (0.47, 0, 0). r²SCAN+rVV10's own gap is 1.87 eV, and its least direct gap is 2.24 eV. Here k is in the reciprocal axes of the conventional cell."]}, "run_times": {"this_calculation": ["LC-ωPBE single point (16 atoms, 24 k-points): 2.3 min on 32 vCPUs (AMD EPYC).", "The DFT code, double-range-separated hybrid single point with band energies (16 atoms, 24 k-points, bands at 2 k-points): 3.6 min on 32 vCPUs (Intel Xeon).", "Together these used 3.1 vCPU-hours."]}}